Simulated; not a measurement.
{"material": "amorphous Al₇₆Si₁₂Zr₁₂ oxide", "family": "optical oxide films and glasses", "design": {"base": "Al", "second": "Si", "second_percent": 12, "third": "Zr", "third_percent": 12, "fourth": null, "fourth_percent": 0}, "nominal_atomic_percent": {"Al": 29.01, "O": 61.83, "Si": 4.58, "Zr": 4.58}, "method": "The learned potential PET-MAD-S 1.6 cooled 6 melts of about 99 atoms (starting temperature 2900 to 3500 K) at 64 to 77 K/ps, with its pressure corrected to DFT's, to 45% of their starting temperature, and then to 300 K in a few ps. r²SCAN+rVV10 then relaxed each glass's atoms and volume at 0 K. Springs kept the hot anions from pairing. So fast a quench leaves more disorder than a real glass has, and the composition may really crystallise or unmix. VASP then calculated the cells in r²SCAN+rVV10 at one k-point, without spin. A cell counts as relaxed if no force is over 0.15 eV/Å. A learned potential proposes how the ions follow a strain or a field, and directions in which it slides are pinned. That can leave one cell's modulus a fifth too high. The moduli are Voigt's averages, an upper bound. Neighbours are counted within 1.32 times the cation's usual distance to its three nearest anions, and their means are over the cations. The mean bond length averages each kind of bond's median. The formation energy is from the elements' crystals and molecules, whose runs had their own cutoff and k-meshes, with no correction. The electrons' responses are plain r²SCAN's. The spectrum is of independent electrons on a finer mesh, with the empty bands raised by HSE06's shift. Tauc's line is fitted where α is 30,000 to 200,000 per cm, and no gap is given where it ends well below the cells' lowest transitions. The index is at 633 nm, from ε∞ in a finite field, with that spectrum's dispersion.", "check_against_measurements": {"summary": "Against measurements on dense films and bulk glasses of oxides and oxynitrides, this method's mean error, and its root-mean-square error in a change, were: density 1% low and 5% (45 cases); Young's modulus 18% low and 21% (29 cases); index 1% high and 3% (34 cases); dielectric constant κ 3% low and 37% (76 cases); Tauc gap 13% low and 23% (31 cases, and 1 with no value). Over amorphous materials of all sorts, they were 1% high and 2% for 50 bond lengths, and 1% high and 13% for 53 coordination numbers. No formation energy or thermal conductivity was compared.", "properties": {"density": {"bar": "met", "least_change_taken_as_resolved": "12%"}, "Young's modulus": {"bar": "missed, with an error in a change of 21% (23% among films), against a bar of 11% and 64% for predicting no change", "least_change_taken_as_resolved": "26%"}, "refractive index": {"bar": "missed, with an error in a change of 4.1% among films, against a bar of 3.5% and 19% for predicting no change", "least_change_taken_as_resolved": "7%"}, "dielectric constant κ": {"bar": "missed, with an error in a change of 37% (45% among films), against a bar of 15% and 90% for predicting no change", "least_change_taken_as_resolved": "57%"}, "Tauc gap": {"bar": "missed, with an error in a change of 23%, against a bar of 9% and 39% for predicting no change", "least_change_taken_as_resolved": "26%"}, "mean bond length": {"bar": "missed, with an error in a change of 2.7% among films, against a bar of 2% and 22% for predicting no change", "least_change_taken_as_resolved": "4%"}, "mean coordination number": {"bar": "missed, with an error in a change of 13% (15% among films), against a bar of 10% and 69% for predicting no change", "least_change_taken_as_resolved": "17%"}}}, "density_g_per_cm3": {"mean": 3.419, "standard_error": 0.045, "cells": 6}, "youngs_modulus_gpa": {"mean": 142.405, "standard_error": 5.064, "cells": 6}, "refractive_index": {"mean": 1.73, "standard_error": 0.011, "cells": 4}, "static_dielectric_constant": {"mean": 9.707, "standard_error": 0.406, "cells": 4}, "tauc_gap_ev": {"mean": 5.634, "standard_error": 0.07, "cells": 4}, "mean_coordination": {"mean": 4.721, "standard_error": 0.04, "cells": 6}, "mean_bond_length_angstrom": {"mean": 1.841, "standard_error": 0.005, "cells": 6}, "formation_energy_ev_per_atom": {"mean": -3.237, "standard_error": 0.009, "cells": 6}, "reuss_lower_bound_on_youngs_modulus_gpa": 126.784, "neighbours": {"Al": {"O": {"number": 4.552, "median_distance_angstrom": 1.803}}, "O": {"Al": {"number": 2.139, "median_distance_angstrom": 1.803}, "Si": {"number": 0.303, "median_distance_angstrom": 1.637}, "Zr": {"number": 0.473, "median_distance_angstrom": 2.144}}, "Si": {"O": {"number": 4.111, "median_distance_angstrom": 1.637}}, "Zr": {"O": {"number": 6.407, "median_distance_angstrom": 2.144}}}, "spectrum": {"note": "Near and below the gap it includes the defect states that so fast a quench leaves.", "photon_energy_ev": [4.6, 5.1, 5.6, 6.1, 6.6, 7.1, 7.6, 8.1, 8.6], "epsilon_2": [0.0, 0.001, 0.01, 0.132, 0.401, 0.884, 1.293, 1.522, 1.79]}, "notes_on_the_results": {"remarks": ["HSE06's highest filled and lowest empty levels at Γ, which may be a defect's, lie 5.48, 5.20, 5.23, 5.65 eV apart in the cells. It puts the six levels on each side of the gap 1.22 eV further apart, on average, than r²SCAN does.", "Tauc's line is fitted to the cells' mean r²SCAN spectrum of independent electrons, raised by that much, where α is 30,000 to 200,000 cm⁻¹. α first reaches 10,000 cm⁻¹ at 5.95 eV and 100,000 cm⁻¹ at 6.80 eV.", "The cells' own indices are 1.734, 1.701, 1.756, 1.730, and those cells' mean density is 3.419 g/cm³."]}, "run_times": ["melt and quench on the learned potential PET-MAD-S 1.6 (with VASP's single points, to correct its pressure), 6 runs (97 to 102 atoms): 5,709 to 7,034 s each on 4 vCPUs (AMD EPYC).", "r²SCAN+rVV10 relaxation in VASP, 6 runs (97 to 102 atoms): 236 to 510 s each on 16 vCPUs (AMD EPYC, Intel Xeon).", "r²SCAN response to a field in VASP, 4 runs (97 to 102 atoms): 1,062 to 1,237 s each on 16 vCPUs (AMD EPYC, Intel Xeon).", "r²SCAN+rVV10 force constants in VASP, 4 runs (97 to 102 atoms): 371 to 645 s each on 16 vCPUs (AMD EPYC).", "r²SCAN+rVV10 elastic constants in VASP, 6 runs (97 to 102 atoms): 514 to 986 s each on 16 vCPUs (AMD EPYC, Intel Xeon).", "HSE06 levels in VASP, 4 runs (97 to 102 atoms): 78 to 164 s each on 16 vCPUs (AMD EPYC, Intel Xeon).", "r²SCAN optical spectrum in VASP, 4 runs (97 to 102 atoms): 243 to 668 s each on 16 vCPUs (AMD EPYC, Intel Xeon)."]}